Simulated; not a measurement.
{"formula": "NiTa2O6", "space_group": "P4_2/mnm", "property": "the elastic constants, and the bulk, shear and Young's moduli, in HSE06+D3", "method": {"name": "small strains in HSE06, starting from the crystal as relaxed in HSE06+D3", "program": "dft", "run_in": "HSE06+D3", "as_run": ["The DFT code strained the relaxed crystal in HSE06+D3. Its stresses aren't corrected for its coarse k-mesh, since we make no such correction for a magnetic insulator."], "in_general": "The crystal is relaxed in HSE06, with D3 dispersion if its ground state is in HSE06+D3 or has layers, chains or molecules, and strained slightly along each independent direction, in its magnetic order. Each cell's atoms are relaxed on a coarse k-mesh, and r²SCAN's change of stress on a fine one corrects for that, except in magnetic, correlated or nearly gapless insulators. The moduli are Hill's means at 0 K. The DFT code relaxes the crystal and each strained cell's atoms, and gives the stresses. Our own scripts combine them and fit the constants."}, "notes": ["The DFT code strained the relaxed crystal in HSE06+D3. Its stresses aren't corrected for its coarse k-mesh, since we make no such correction for a magnetic insulator."], "caution": "Some of these results are doubtful; see the notes after them.", "structure": {"cell": {"a": 4.698, "c": 9.068}, "sites": [["Ni", "2a", 0, 0, 0], ["Ta", "4e", 0, 0, 0.3315], ["O", "4f", 0.3098, 0.3098, 0], ["O", "8j", 0.2973, 0.2973, 0.3258]], "relaxed_in": "HSE06+D3", "starting_structure": "a measured one from the Crystallography Open Database"}, "values": {"bulk_modulus_in_HSE06+D3_in_GPa": 225, "shear_modulus_in_HSE06+D3_in_GPa": 98, "Young's_modulus_in_HSE06+D3_in_GPa": 257}, "notes_on_the_results": {"notes": ["Elastic constants in GPa (atoms relaxed under strains of about 1%, x along a and y in the plane of a and b, averaged over magnetic domains): C₁₁ = 282, C₁₂ = 193, C₁₃ = 168, C₃₃ = 431, C₄₄ = 93.4, C₆₆ = 208.", "A polycrystal, by Hill's mean: bulk modulus 225 GPa, shear modulus 98.3 GPa, Young's modulus 257 GPa, Poisson's ratio 0.31."], "on_the_method": {"caveats": ["D3's coefficients change steeply with this crystal's size, which may have given it a false cell, energy, modulus or magnetic order."]}}, "run_times": {"this_calculation": ["HSE06+D3 relaxation in a fixed cell for the elastic constants, 7 runs (36 atoms, 12 k-points, spin-polarised): from 5.8 min (1 step) to 60 min (15 steps) on 16 vCPUs, summing to 3.7 h."]}}